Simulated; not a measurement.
{"formula": "LaTiO3", "space_group": "R-3c", "property": "relaxed structure and formation energy", "method": {"name": "r²SCAN+U (U = 1.4 eV on Ti)", "program": "dft", "known_error": "On oxides and halides with a U in our tests, it missed measured formation enthalpies by 0.03 eV per atom and volumes by 1% on average. Its competing phases and elements may have used one too. Put on one zero, their energies agreed within 0.13 meV per atom in nine of ten, but about one magnetic run in fifty ended in another state."}, "notes": ["A learned potential took the relaxation's first steps, and DFT finished it. No distortion of lower symmetry was looked for, except any that an order of spins or orbitals brings, so the crystal may be unstable against one.", "The hull is built from a list of measured and predicted phases of these elements, in the same method. Most of those were relaxed by a learned potential and then loosely by DFT, which in a few left the potential's cell as it was.", "The energies of the metals with a U, and of O₂, F₂ and Cl₂, each have a shift that is fitted to measured formation enthalpies.", "The formation energy is relative to double hcp La, Ti's fitted energy and O₂'s fitted energy.", "In our tests on six oxides and oxyhalides of Ti or V with one d electron, the gap in r²SCAN with a U was 0.1 to 0.7 eV too narrow in three, but about 0.8 too wide in the three whose measured gaps are only 0.1 to 0.2 eV.", "r²SCAN+U can choose the wrong magnetic order, or give one to a crystal that really has none.", "A U can give moments to a compound with one d electron that really has none, as it does the metal SrVO₃, and VO₂, whose ions really pair.", "With a U, an order of the d orbitals can distort a crystal far more than it really does."], "caution": "Some of these results are doubtful; see the notes after them.", "values": {"formation_energy_eV_per_atom": -3.565, "energy_above_hull_meV_per_atom": 11, "band_gap_eV": 1.09, "gap_is_direct": false, "least_direct_gap_eV": 1.56, "density_g_per_cm3": 6.23, "volume_Å3_per_atom": 12.51, "magnetic_order": "antiferromagnetic", "kind_of_order_is_decided_in_this_method": true, "net_moment_μB_per_formula_unit": 0.0, "dimensions_of_bonding": 3, "is_polar": false, "nearest_neighbours_Å": {"Ti–O": 2.04, "La–O": 2.41}, "neighbours": {"La": "9 O (3 at 2.41 and 6 at 2.78 Å) [3 more O at 3.33 Å]", "Ti": "6 O at 2.04 Å [TiO₆ octahedron, angles 86 to 94°]", "O": "2 Ti at 2.04 Å (154° apart) and 3 La (1 at 2.41 and 2 at 2.78 Å)"}, "shortest_distances_of_other_pairs_Å": {"La–Ti": 3.28, "La–La": 3.97, "Ti–Ti": 3.97}, "lowest_mixture_of_other_formulas": [{"formula": "La5Ti5O17", "space_group": "P2_1/c", "share_of_atoms": 0.6, "formation_energy_eV_per_atom": -3.643}, {"formula": "La2TiO5", "space_group": "Pnma", "share_of_atoms": 0.356, "formation_energy_eV_per_atom": -3.719, "structure_is_from": "the Materials Project"}, {"formula": "Ti", "share_of_atoms": 0.044}], "energy_above_that_mixture_meV_per_atom": -57}, "measured": ["Measured on LaTiO3 (perovskite): band gap 0.2 eV (Mott insulator).", "Measured on LaTiO3 (orthorhombic perovskite, Pnma): band gap 0.2 eV (Mott gap).", "Measured on LaTiO3 (Pnma): band gap 0.2 eV (300 K, optical conductivity).", "Measured on LaTiO3 (phase not stated): saturation moment per atom 0.0014 μB (4.2 K, weak ferromagnet).", "Measured on LaTiO3 (phase not stated): saturation moment per atom 0.0014 μB (polycrystal, 4.2 K, weak ferromagnet, approximate value).", "Measured on LaTiO3 (Pm-3m): volume 12.05 Å³/atom (diffraction)."], "structure": {"cell": {"a": 5.744, "c": 13.131}, "sites": [["La", "6a", 0, 0, 0.25], ["Ti", "6b", 0, 0, 0], ["O", "18e", 0.4198, 0, 0.25]], "relaxed_in": "r²SCAN+U (U = 1.4 eV on Ti)", "before_relaxation": {"source": "a calculated one from the Open Quantum Materials Database", "space_group": "Imma", "cell": {"a": 5.552, "b": 7.808, "c": 5.621}, "sites": [["La", "4e", 0, 0.25, 0.4932], ["Ti", "4a", 0, 0, 0], ["O", "4e", 0, 0.25, 0.9228], ["O", "8g", 0.25, 0.0414, 0.25]]}}, "notes_on_the_results": {"notes": ["The crystal's relaxation began in space group Imma with 10 atoms in the primitive cell, and didn't keep that symmetry, though it ended within 0.03 Å of some that it had lacked.", "Through its 9 O, La shares faces with 2 Ti, edges with 6 La and 6 Ti, and corners with 6 La. Through its 6 O, Ti shares faces with 2 La, edges with 6 La, and corners with 6 Ti (Ti–O–Ti 154°).", "The crystal lies 11 meV per atom above another structure of this formula, a measured one (COD 1532652) in space group Pnma. That structure has a formation energy of −3.576 eV per atom and 12.6 Å³ per atom, and is listed with 20 atoms in its primitive cell. On its own mesh of k-points, that structure's gap is 1.0 eV in r²SCAN+U (a full calculation may find another magnetic order, and a gap that differs by about 1 eV).", "The lowest calculated mixture of competing phases rests on the fitted energy of Ti, with which that metal's compounds are usually off by 0.1 eV for each of its atoms, and seldom by over 0.3. Alloys and other metal-rich compounds of Ti are left out in r²SCAN+U, and one of them might lower the mixture.", "Against the structure on which the magnetic orders were first compared, the lowest one's relaxation strains the crystal by up to 3.9% and shifts atoms by up to 0.34 Å.", "Occupations of the d shells' natural orbitals, out of 1 for each spin, with U = 1.4 eV on Ti: Ti, majority 0.91, 0.23 × 2, 0.11 × 2 and minority 0.21 × 2, 0.11 × 2, 0.10.", "The electrons with a U may settle in several states, and this is the lowest that a search found in this cell. The orbitals with a U have less symmetry than the starting structure, and the atoms were free to follow.", "The band gap is indirect, from the zone-boundary point k = (0, 0, 1.5) to Γ. The least direct gap lies at Γ. Here k is in the reciprocal axes of the conventional cell."]}, "run_times": {"relaxation_and_ground_state": ["The learned potential PET-MAD, first guess at the structure, which DFT may not use (10 atoms): 11 s on 4 vCPUs (Intel Xeon).", "r²SCAN+U single point, 2 runs (10 atoms, 4×4×4 k-mesh, spin-polarised): 9 to 12 s each on 4 vCPUs (AMD EPYC).", "r²SCAN+U search for the lowest filling of the orbitals, 4 runs (spin-polarised, light settings): from 14 s to 93 s (both of those: 10 atoms, 3×3×3 k-mesh) on 4 vCPUs (AMD EPYC), summing to 3.6 min.", "r²SCAN+U single point, 18 runs: from 6 s (10 atoms, 150 k-points, light settings) to 42 s (10 atoms, 80 k-points, spin-polarised) on 4 vCPUs (AMD EPYC), summing to 3.8 min.", "r²SCAN+U single point, 25 runs (spin-polarised): from 8 s (10 atoms, 144 k-points, light settings) to 44 s (20 atoms, 160 k-points) on 16 vCPUs (AMD EPYC), summing to 6.2 min.", "r²SCAN+U relaxation, 15 runs (spin-polarised): from 12 s (10 atoms, 144 k-points, 5 steps) to 4.8 min (20 atoms, 192 k-points, 19 steps) on 16 vCPUs (AMD EPYC), summing to 15 min.", "r²SCAN+U single point with band energies, 2 runs (10 atoms, 7×7×7 k-mesh, spin-polarised): 18 s (bands at 29 k-points) and 21 s (bands at 246 k-points) on 16 vCPUs (AMD EPYC).", "Together these used 6.3 vCPU-hours."]}}